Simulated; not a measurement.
{"formula": "Cs2KTiF6", "space_group": "Immm", "property": "Bader charges", "method": {"name": "r²SCAN+U (U = 1.4 eV on Ti), with Bader's analysis of the density", "program": "our DFT code", "known_error": "In our tests on over 100 crystals, our DFT code's and VASP's mean charges of an element differed by 0.01 e in the median, and by about 0.3 e at most, in perchlorates, where our DFT code's match a calculation with all the electrons."}, "notes": ["A Bader charge is not an oxidation state: in a salt it's usually smaller, and in an alloy it also counts how the atoms share the space.", "Our own script averages the atoms' charges, and gives any maximum of the density on a bond between two like atoms of a non-metal or metalloid to those atoms.", "The remaining notes are on the crystal's structure and ground state.", "In our tests on five chlorides and bromides, the gap in r²SCAN with a U was up to 1.5 eV too narrow. We have tested no fluoride, whose gap may be several eV too narrow.", "r²SCAN+U can choose the wrong magnetic order, or give one to a crystal that really has none.", "A U can give moments to a compound with one d electron that really has none, as it does the metal SrVO₃, and VO₂, whose ions really pair.", "With a U, an order of the d orbitals can distort a crystal far more than it really does."], "caution": "The crystal's structure or ground state is in some doubt; see the notes after the results.", "structure": {"cell": {"a": 6.371, "b": 6.472, "c": 9.158}, "sites": [["Cs", "4i", 0, 0, 0.2513], ["K", "2b", 0, 0.5, 0.5], ["Ti", "2d", 0.5, 0, 0.5], ["F", "4j", 0.5, 0, 0.2803], ["F", "8n", 0.2142, 0.2798, 0]], "relaxed_in": "r²SCAN+U (U = 1.4 eV on Ti)", "starting_structure": "a measured one from the Crystallography Open Database"}, "values": {"mean_charges_e": {"Cs": 0.92, "K": 0.89, "Ti": 2.19, "F": -0.82}, "mean_basin_volumes_Å3": {"Cs": 34.2, "K": 17.9, "Ti": 7.9, "F": 15.8}}, "ground_state": {"method": "r²SCAN+U", "program": "our DFT code", "energy_above_hull_meV_per_atom": 0, "magnetic_order": "ferromagnetic", "kind_of_order_is_decided_in_this_method": false}, "notes_on_the_results": {"notes": ["The remaining notes are on the crystal's structure and ground state.", "The crystal's relaxation began in space group Fm-3m with 10 atoms in the primitive cell, and didn't keep that symmetry.", "The magnetic order is undecided, since the lowest states are too close to rank with confidence."]}, "run_times": {"this_property": ["Our DFT code, r²SCAN+U single point with Bader charges (10 atoms, 192 k-points, spin-polarised): 43 s on 4 vCPUs (AMD EPYC)."]}}